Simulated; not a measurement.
{"formula": "SnGeVO6", "space_group": "P4_2nm", "property": "effective masses", "method": {"name": "r²SCAN+U without spin–orbit coupling or phonons, as the bare bands' conductivity masses, averaged over each edge's carriers at 300 K", "program": "The DFT code and BoltzTraP2 26.3.1"}, "notes": ["A carrier's mass is the harmonic mean over directions.", "The distance to the next band is the least at one k-point, among the states within 0.1 eV of the edge.", "The moments are held in their order, which a real crystal may have lost at 300 K. Another order, even of nearly the same energy, can halve or double a heavy mass.", "These masses can depend strongly on the U, and with the same U two codes differed by a quarter in one of our tests. Real carriers in such a crystal may hop as small polarons, which are left out.", "Coordinates of k are in the reciprocal axes of the conventional cell.", "The remaining notes are on the crystal's structure and ground state.", "r²SCAN+U can choose the wrong magnetic order, or give one to a crystal that really has none.", "A U can give moments to a compound with one d electron that really has none, as it does the metal SrVO₃, and VO₂, whose ions really pair."], "caution": "Some of these results are doubtful; see the notes after them.", "structure": {"cell": {"a": 4.534, "c": 9.077}, "sites": [["Sn", "2a", 0, 0, 0], ["Ge", "2a", 0, 0, 0.3342], ["V", "2a", 0, 0, 0.6663], ["O", "4c", 0.1835, 0.1835, 0.4981], ["O", "4c", 0.2012, 0.2012, 0.178], ["O", "4c", 0.2051, 0.2051, 0.8273]], "relaxed_in": "r²SCAN+U (U = 1 eV on V)", "starting_structure": "a calculated one from the Alexandria database"}, "values": {"electron_mass_mₑ": 4.1, "electron_masses_by_direction_mₑ": {"in the ab plane": 2.9, "along c": 24}, "electron_density_of_states_mass_mₑ": 6.1, "effective_density_of_conduction_states_at_300_K_per_cm3": 3.7e+20, "conduction_bottom_at": "near k = (0.35, 0.35, 0)", "distance_to_the_next_conduction_band_of_its_spin_eV": 0.26, "hole_mass_mₑ": 6.7, "hole_masses_by_direction_mₑ": {"in the ab plane": 5.7, "along c": 10}, "hole_density_of_states_mass_mₑ": 13, "effective_density_of_valence_states_at_300_K_per_cm3": 1.2e+21, "valence_top_at": "X", "distance_to_the_next_valence_band_of_its_spin_eV": 0.26}, "ground_state": {"method": "r²SCAN+U", "program": "dft", "energy_above_hull_meV_per_atom": 23, "magnetic_order": "antiferromagnetic"}, "notes_on_the_results": {"notes": ["The conduction band comes within 0.02 eV of its bottom at a point near k = (0.36, 0.36, 0.04) too.", "HSE06 puts the valence top at Γ, so the holes' masses may differ from these.", "The gap of these bands, 1.66 eV, is well under HSE06's, 3.13, but HSE06 can overstate the gaps of such compounds, so either may be the nearer."], "on_the_method": {"known_error": "We have no test on magnets or on bands as narrow as its electrons' and holes', whose masses depend strongly on the functional and the U, and whose real carriers often hop as small polarons."}}, "run_times": {"this_property": ["r²SCAN+U single point with band energies, 6 runs (18 atoms, 192 k-points, spin-polarised): from 16 s (bands at 2 k-points) to 55 s (bands at 320 k-points) on 16 vCPUs (AMD EPYC), summing to 3.7 min.", "BoltzTraP2, band interpolation and Boltzmann transport (18 atoms, 10 bands, 347 irreducible k-points): 6 s on 4 vCPUs (AMD EPYC).", "Together these used 59 vCPU-minutes."]}}